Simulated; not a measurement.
{"formula": "CaPaNb2O8", "space_group": "I-4", "property": "refractive index and optical absorption", "method": {"name": "r²SCAN by independent particles, moved to HSE06's gap, without excitons, local fields, phonons or spin–orbit coupling", "program": "dft", "known_error": "We have no test on magnets, and in our tests on 54 other crystals with direct gaps over 1.2 eV, it missed the refractive index measured below the gap by 3% on average."}, "notes": ["Spin–orbit coupling, which is left out, splits a partly filled f shell, and may change the gap and this spectrum markedly.", "The onsets share the error of HSE06's gap. We have no test on such magnets, and in our tests on four magnetic dioxides of actinides HSE06 missed the measured gap by 0.3 eV on average.", "The remaining notes are on the crystal's structure and ground state.", "Few compounds of Pa have been made, so a missing competing phase is likelier than usual.", "A partly filled 5f shell has several states in r²SCAN, and a calculation can end in one that is up to 0.1 eV per atom above the lowest, with another gap and another ranking of the magnetic orders.", "r²SCAN puts the filled 5f levels of protactinium too high and the empty ones too low, so the real gap may be much wider than r²SCAN's, as it was by 1.5 to 2 eV in our tests of three dioxides.", "The ground state's two gaps alone don't show whether spin–orbit coupling has inverted the bands.", "With spin–orbit coupling a gap in r²SCAN is usually too narrow, unless the bands are inverted, so it needn't be nearer the real one than the gap without.", "r²SCAN can choose the wrong magnetic order, or give one to a crystal that really has none."], "caution": "Some of these results are doubtful; see the notes after them.", "structure": {"cell": {"a": 5.269, "c": 11.143}, "sites": [["Ca", "2a", 0, 0, 0], ["Pa", "2c", 0, 0.5, 0.25], ["Nb", "2b", 0, 0, 0.5], ["Nb", "2d", 0, 0.5, 0.75], ["O", "8g", 0.1712, 0.2445, 0.4086], ["O", "8g", 0.179, 0.747, 0.8366]], "relaxed_in": "r²SCAN", "starting_structure": "a calculated one from the Alexandria database"}, "values": {"refractive_index_at_long_wavelengths": 2.15, "electronic_permittivity": 4.61, "refractive_index_at_589_nm": 2.36, "refractive_index_at_589_nm_by_polarisation": {"across c": 2.4, "along c": 2.28}, "birefringence_at_long_wavelengths": 0.077, "birefringence_at_589_nm": 0.135, "abbe_number": null, "onset_of_direct_absorption_at_1_per_μm_eV": 2.06, "onset_above_band_gap_eV": 0.06, "onset_of_direct_absorption_at_10_per_μm_eV": 2.77, "direct_absorption_at_589_nm_per_μm": 6.5, "efficiency_of_an_ideal_solar_cell_0.5_μm_thick_by_direct_absorption_percent": 19.7}, "ground_state": {"method": "r²SCAN", "program": "dft", "energy_above_hull_meV_per_atom": 41, "magnetic_order": "antiferromagnetic"}, "notes_on_the_results": {"notes": ["Every transition is moved up by 1.50 eV, which makes the least direct gap 2.06 eV, as in HSE06. The band gap in HSE06 is 2.00 eV, and without phonons nothing is absorbed between the two.", "The transition across r²SCAN's least direct gap is forbidden or nearly so: its Kane energy 2|p|²/m is under 0.01 eV. No transition at that point up to 3.0 eV higher has a mean Kane energy of 1 eV.", "Up to 9 eV, the mean ε₂, smoothed by 0.1 eV, has peaks of 1.6 at 2.8 eV, 0.34 at 4.1 eV, 0.32 at 4.8 eV and 5.5 at 7.1 eV.", "Light of 589 nm lies above the direct gap, so the index there is the real part of a complex one, which we haven't tested and which can change fast with the wavelength. The mean index rises by 0.2133 from 656 to 486 nm, for an Abbe number of 6.2, which doesn't count, since the crystal absorbs at or near those wavelengths.", "Sunlight (AM1.5G) offers 14.5 mA/cm² above the band gap of 2.00 eV, of which a film 500 nm thick on a mirror, with no reflection at its front, absorbs 12.6 by direct transitions. With only the radiative loss of a perfect absorber with that gap, a film's efficiency would be 19.7%. That is as uncertain as the absorption near the edge.", "The shift exceeds the gap that it corrects, so the strength of the absorption near the edge is uncertain. Where that absorption is strong, the index is uncertain too, even at long wavelengths. In a magnet one shift for all transitions is crude, and those within an ion's own shell, which colour many such crystals, are missing. With Pa, spin–orbit coupling could lower the edge by anything from almost nothing to about 1.2 eV, and no value from this spectrum is corrected for that. If p, d or f levels of Pa form a band edge, spin–orbit coupling mixes them, which can brighten a weak or forbidden transition, though not one that parity forbids. r²SCAN misplaces the f levels of Pa, so the transitions from or to them are unreliable.", "The order of its spins splits polarisations that the given structure makes alike, so the spread of the onsets is unsure, and the birefringence may owe something to that order.", "The remaining notes are on the crystal's structure and ground state.", "The ground state's moments on protactinium are the spins alone, without the orbital moments that spin–orbit coupling brings. The real moments on protactinium, and their order, may be quite different, or they may vanish."]}, "run_times": {"this_property": ["HSE06 single point with band energies, 2 runs (24 atoms, 3×3×3 k-mesh, bands at 8 k-points, spin-polarised): 7.8 to 9.8 min each on 16 vCPUs (Intel Xeon).", "PBEsol+U single point, 2 runs (24 atoms, 8 k-points, spin-polarised): 12 to 18 s each on 4 vCPUs (Intel Xeon).", "PBEsol+U search for the lowest filling of the orbitals (24 atoms, 8 k-points, spin-polarised, light settings): 46 s on 4 vCPUs (Intel Xeon).", "r²SCAN single point with independent-particle optics, 2 runs (24 atoms, 128 k-points, spin-polarised): 67 s (1 k-point for the optics, 85 empty bands) and 37 min (123 empty bands, k·p interpolation between the k-points) on 16 vCPUs (Intel Xeon).", "Together these used 15 vCPU-hours."]}}